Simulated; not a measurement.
{"formula": "C2H6N3O4PS", "space_group": "Cc", "property": "spin–orbit splittings at the band edges", "method": {"name": "r²SCAN with spin–orbit coupling", "program": "dft", "known_error": "In our tests on 11 semiconductors with no atom heavier than tellurium, r²SCAN's split-off energies were typically 5% under the measured ones (in Carrier and Wei, arXiv:cond-mat/0403409), while its gaps are usually too narrow, and its spin splittings have had only one test against measurement (Sakano et al., arXiv:1205.3005)."}, "notes": ["The bands, and so the gap, were made self-consistent with spin–orbit coupling, with no atom moved.", "Coordinates of k are in the reciprocal axes of the conventional cell.", "The remaining notes are on the crystal's structure and ground state.", "In a crystal of molecules, the gap in r²SCAN+rVV10 was typically 35 to 45% narrower than by G₀W₀ in our tests."], "structure": {"cell": {"a": 4.378, "b": 21.835, "c": 7.446, "beta": 95.41}, "sites": [["C", "4a", 0, 0.1304, 0], ["C", "4a", 0.0764, 0.2389, 0.0484], ["H", "4a", 0.0105, 0.1014, 0.5432], ["H", "4a", 0.0513, 0.0604, 0.8309], ["H", "4a", 0.1274, 0.2874, 0.0408], ["H", "4a", 0.3132, 0.3703, 0.7559], ["H", "4a", 0.3559, 0.4587, 0.5196], ["H", "4a", 0.4189, 0.0216, 0.2331], ["P", "4a", 0.4742, 0.0638, 0.5011], ["O", "4a", 0.1209, 0.4892, 0.1083], ["O", "4a", 0.2078, 0.3875, 0.9592], ["O", "4a", 0.225, 0.093, 0.6121], ["O", "4a", 0.2876, 0.0429, 0.3212], ["N", "4a", 0.4023, 0.3463, 0.6512], ["N", "4a", 0.4448, 0.2853, 0.6788], ["N", "4a", 0.4739, 0.4269, 0.4496], ["S", "4a", 0.163, 0.1884, 0.8803]], "relaxed_in": "r²SCAN+rVV10", "starting_structure": "a measured one from the Crystallography Open Database"}, "values": {"r²SCAN_gap_without_the_coupling_eV": 3.98, "r²SCAN_gap_with_the_coupling_eV": 3.98, "valence_top_at": "near k = (0.11, 1, 0.33)", "conduction_bottom_at": "near k = (0, 0.67, 0)", "valence_spin_splitting_meV": 1, "conduction_spin_splitting_meV": 0, "conduction_spin_splitting_coefficient_α_eV_Å": "under 0.05"}, "ground_state": {"method": "r²SCAN+rVV10", "program": "dft", "energy_above_hull_meV_per_atom": 142, "magnetic_order": "none"}, "notes_on_the_results": {"notes": ["Without the coupling, neither edge is a threefold level that lies clear of the other bands, so no split-off energy is given.", "Spins at the valence edge: the band's two branches lie within 1 meV of each other. The edge is a valley away from the k-points at which time reversal makes them meet, so it has no linear coefficient.", "Spins at the conduction edge: the band's two branches lie within 1 meV of each other. Near the zone-boundary point k = (0, 1, 0) they have no splitting that is linear in k, or one with a coefficient under 0.05 eV Å."]}, "run_times": {"this_property": ["r²SCAN single point (34 atoms, 36 k-points): 33 s on 4 vCPUs (Intel Xeon).", "r²SCAN single point (34 atoms, 135 k-points): 15 s on 16 vCPUs (AMD EPYC).", "r²SCAN single point with band energies, 2 runs (34 atoms, 36 k-points): 12 s (bands at 23 k-points) and 21 s (bands at 79 k-points) on 16 vCPUs.", "r²SCAN+SOC single point with band energies (34 atoms, 36 k-points, with a search for the band edges over many further k-points): 47 s on 16 vCPUs (AMD EPYC).", "Together these used 28 vCPU-minutes."]}}